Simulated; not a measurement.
{"formula": "Na3AsS4", "space_group": "P-42_1c", "property": "refractive index and optical absorption", "method": {"name": "r²SCAN by independent particles, moved to HSE06's gap, without excitons, local fields, phonons or spin–orbit coupling", "program": "dft", "known_error": "In our tests on 54 crystals with direct gaps over 1.2 eV, it missed the refractive index measured below the gap by 3% on average, while Abbe numbers were about a quarter too high, and absorption near the edge was often only half the measured."}, "notes": ["The onsets share the error of HSE06's gap. In our tests on 150 semiconductors to which it gave 1 to 4 eV, HSE06 missed the measured gap by 0.3 eV on average, and was up to about 1 eV too narrow in ionic ones.", "The remaining notes are on the crystal's structure and ground state.", "The gap in r²SCAN is typically 20 to 30% too narrow, by our tests."], "values": {"refractive_index_at_long_wavelengths": 2.1, "electronic_permittivity": 4.4, "refractive_index_at_589_nm": 2.19, "refractive_index_at_589_nm_by_polarisation": {"across c": 2.19, "along c": 2.17}, "birefringence_at_long_wavelengths": 0.013, "birefringence_at_589_nm": 0.016, "abbe_number": null, "onset_of_direct_absorption_at_1_per_μm_eV": 3.62, "onset_above_band_gap_eV": 0.91, "onset_of_direct_absorption_at_10_per_μm_eV": 4.09, "direct_absorption_at_589_nm_per_μm": 0, "efficiency_of_an_ideal_solar_cell_0.5_μm_thick_by_direct_absorption_percent": 1.2}, "structure": {"cell": {"a": 7.008, "c": 7.177}, "sites": [["Na", "2a", 0, 0, 0], ["Na", "4d", 0, 0.5, 0.0762], ["As", "2b", 0, 0, 0.5], ["S", "8e", 0.1608, 0.1983, 0.3269]], "relaxed_in": "r²SCAN", "starting_structure": "a calculated one from the Open Quantum Materials Database"}, "ground_state": {"method": "r²SCAN", "program": "dft", "energy_above_hull_meV_per_atom": 0, "magnetic_order": "none"}, "notes_on_the_results": {"notes": ["Every transition is moved up by 0.75 eV, which makes the least direct gap 2.70 eV, as in HSE06. That is also its band gap.", "The transition across r²SCAN's least direct gap, at Γ, is forbidden or nearly so: its Kane energy 2|p|²/m is under 0.01 eV. The first transition at that point whose mean Kane energy is 1 eV or more lies 1.60 eV higher.", "Direct absorption that is under 1 per μm, but can still matter in a thick piece, begins at the least direct gap of 2.70 eV.", "Some polarisation reaches 1 per μm at 3.59 eV, and at 3.69 eV all of them do, a spread of 0.10 eV. By axis, it is first reached at 3.59 eV across c and 3.69 eV along c.", "Up to 10 eV, the mean ε₂, smoothed by 0.1 eV, has peaks of 4.6 at 4.6 eV, 8.6 at 6.6 eV, 6.6 at 7.4 eV and 7.6 at 9.2 eV.", "The mean index rises by 0.0696 from 656 to 486 nm, for an Abbe number of 17.0, which doesn't count, since the crystal absorbs at or near those wavelengths.", "Sunlight (AM1.5G) offers 4.0 mA/cm² above the band gap of 2.70 eV, of which a film 500 nm thick on a mirror, with no reflection at its front, absorbs 0.6. With only the radiative loss of a perfect absorber with that gap, a film's efficiency would be 1.2%."]}, "run_times": {"this_property": ["HSE06 single point (16 atoms, 32 k-points): 24 s on 16 vCPUs (Intel Xeon).", "r²SCAN single point with independent-particle optics (16 atoms, 48 k-points, 133 bands, k·p interpolation between the k-points): 94 s on 4 vCPUs (Intel Xeon).", "r²SCAN single point with independent-particle optics (16 atoms, 48 k-points, 1 k-point for the optics, 27 empty bands): 34 s on 4 vCPUs (Intel Xeon).", "Together these used 15 vCPU-minutes."]}}